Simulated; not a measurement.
{"formula": "Sr2Pd6AlSi", "space_group": "C2/m", "property": "relaxed structure and formation energy", "method": {"name": "r²SCAN", "program": "dft", "known_error": "On alloys and other crystals with few anions or none in our tests, it missed measured formation enthalpies by 0.05 eV per atom and volumes by 1.5% on average. Its competing phases and elements may have used any of our builds. Put on one zero, their energies agreed within 0.13 meV per atom in nine of ten, but about one magnetic run in fifty ended in another state."}, "notes": ["A learned potential took the relaxation's first steps, and DFT finished it. No distortion of lower symmetry was looked for, except any that an order of spins or orbitals brings, so the crystal may be unstable against one.", "The hull is built from a list of measured and predicted phases of these elements, in the same method. Most of those were relaxed by a learned potential and then loosely by DFT, which in a few left the potential's cell as it was.", "In our tests the cohesive energies of 22 transition metals missed by 0.4 eV per atom on average, and a compound carries its elements' errors in proportion.", "The states at the Fermi level are averaged over about 0.1 eV.", "A label such as Pd1 counts that element's sites, in the structure's order.", "The formation energy is relative to fcc Sr (ferromagnetic in r²SCAN, unlike the real metal; the moments lower that metal by about 8 meV per Sr atom), fcc Pd (ferromagnetic in r²SCAN, unlike the real metal; the moments lower that metal by about 10 meV per Pd atom), fcc Al and diamond Si.", "Our list of phases has no other structure of this formula, so none was compared."], "structure": {"cell": {"a": 11.742, "b": 5.736, "c": 7.837, "beta": 129.1}, "sites": [["Sr", "4i", 0.2587, 0, 0.8044], ["Pd", "4i", 0.2504, 0, 0.3672], ["Pd", "8j", 0.0231, 0.2434, 0.287], ["Al", "2a", 0, 0, 0], ["Si", "2d", 0, 0.5, 0.5]], "relaxed_in": "r²SCAN", "before_relaxation": {"source": "a calculated one from the Alexandria database", "space_group": "C2/m", "cell": {"a": 11.822, "b": 5.801, "c": 7.895, "beta": 129.23}, "sites": [["Sr", "4i", 0.2602, 0, 0.8032], ["Pd", "4i", 0.2504, 0, 0.3686], ["Pd", "8j", 0.02, 0.2424, 0.2849], ["Al", "2a", 0, 0, 0], ["Si", "2d", 0, 0.5, 0.5]]}}, "values": {"formation_energy_eV_per_atom": -0.689, "energy_above_hull_meV_per_atom": 90, "cohesive_energy_eV_per_atom": 4.33, "band_gap_eV": 0.0, "states_at_fermi_level_per_eV_per_atom": 0.32, "unenhanced_sommerfeld_coefficient_mJ_per_K2_per_mol_of_atoms": 0.75, "density_g_per_cm3": 7.04, "volume_Å3_per_atom": 20.49, "magnetic_order": "none", "dimensions_of_bonding": 3, "is_polar": false, "nearest_neighbours_Å": {"Pd–Si": 2.37, "Pd–Al": 2.5, "Sr–Pd": 3.14}, "neighbours": {"Sr": "11 Pd at 3.14 to 3.45 Å", "Pd1": "1 Si at 2.41 Å, 1 Al at 2.50 Å, 4 Pd (2 at 2.71 and 2 at 2.74 Å) and 3 Sr (2 at 3.14 and 1 at 3.37 Å)", "Pd2": "1 Si at 2.37 Å, 1 Al at 2.51 Å, 4 Pd at 2.71 to 2.94 Å and 4 Sr at 3.23 to 3.45 Å", "Al": "6 Pd (2 at 2.50 and 4 at 2.51 Å)", "Si": "6 Pd (4 at 2.37 and 2 at 2.41 Å)"}, "shortest_distances_of_other_pairs_Å": {"Sr–Al": 3.62, "Sr–Si": 3.74}, "lowest_mixture_of_other_formulas": [{"formula": "SrPd3Si", "space_group": "P4mm", "share_of_atoms": 0.5, "formation_energy_eV_per_atom": -0.775, "structure_is_by_analogy": true}, {"formula": "Sr3Pd7Al2", "space_group": "R-3m", "share_of_atoms": 0.4, "formation_energy_eV_per_atom": -0.773, "structure_is_by_analogy": true}, {"formula": "Pd2Al", "space_group": "Pnma", "share_of_atoms": 0.1, "formation_energy_eV_per_atom": -0.828, "structure_is_from": "the Materials Project"}], "energy_above_that_mixture_meV_per_atom": 90}, "notes_on_the_results": {"notes": ["No lower state came from starting with parallel spins."]}, "run_times": {"relaxation_and_ground_state": ["The learned potential PET-MAD, first guess at the structure, which DFT may not use (10 atoms): 10 s on 4 vCPUs (Intel Xeon).", "r²SCAN single point, 2 runs (10 atoms): 14 s (45 k-points, spin-polarised) and 14 s (180 k-points, light settings) on 4 vCPUs (Intel Xeon).", "r²SCAN single point, 3 runs (10 atoms): from 7 s (180 k-points, spin-polarised, light settings) to 14 s (480 k-points) on 16 vCPUs, summing to 30 s.", "r²SCAN relaxation (10 atoms, 200 k-points, 5 steps): 12 s on 16 vCPUs (AMD EPYC).", "r²SCAN single point with band energies (10 atoms, 245 k-points, bands at 300 k-points): 25 s on 16 vCPUs (Intel Xeon).", "Together these used 20 vCPU-minutes."]}}